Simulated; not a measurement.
{"formula": "Ba3YSn2O9", "space_group": "P-3m1", "property": "magnetic ground state among collinear orders", "method": {"name": "r²SCAN", "program": "dft", "known_error": "On oxides and halides that come out as metals without a U in our tests, it told rightly whether a magnet has a net moment or is an antiferromagnet in 25 of 44, and gave moments to 32 of 38 that have no magnetic order. Its competing phases and elements may have used any of our builds. Put on one zero, their energies agreed within 0.13 meV per atom in nine of ten, but about one magnetic run in fifty ended in another state."}, "notes": ["The moments are spins alone, and a site's is that within a sphere whose radius is about 0.4 of its atom's shortest bond.", "A label such as O1 counts that element's sites, in the structure's order.", "The values with spin–orbit coupling rest on a further run, with no atom moved and the spins started along c. All the others leave it out.", "r²SCAN can give a metal moments that are too large, or that the real one lacks, and can choose the wrong order."], "caution": "Some of these results are doubtful; see the notes after them.", "structure": {"cell": {"a": 5.97, "c": 7.335}, "sites": [["Ba", "1a", 0, 0, 0], ["Ba", "2d", "1/3", "2/3", 0.3319], ["Y", "1b", 0, 0, 0.5], ["Sn", "2d", "1/3", "2/3", 0.8382], ["O", "3e", 0.5, 0, 0], ["O", "6i", 0.1726, 0.8274, 0.6781]], "relaxed_in": "r²SCAN", "starting_structure": "a calculated one from the Alexandria database"}, "values": {"magnetic_order": "ferromagnetic", "kind_of_order_is_decided_in_this_method": false, "net_moment_μB_per_formula_unit": 1.0, "magnetisation_T": 0.051, "site_moments_μB": {"O1": 0.09, "O2": 0.12}, "spin_polarisation_at_fermi_level_percent": -90, "whole_band_gap_of_the_insulating_spin_eV": 3.72, "with_spin_orbit": {"net_spin_moment_μB_per_formula_unit": 1.0}, "without_it_on_the_same_k_points": {"net_spin_moment_μB_per_formula_unit": 1.0}, "list_of_orders": [{"order": "parallel spins", "energy_meV_per_magnetic_atom": 0}, {"order": "no moments", "energy_meV_per_magnetic_atom": 3.5}]}, "ground_state": {"method": "r²SCAN", "program": "dft", "energy_above_hull_meV_per_atom": 37}, "notes_on_the_results": {"notes": ["By their coarse meshes of k-points, the list's energies can be several meV off.", "The polarisation is averaged over about 0.1 eV, and is negative since it favours the minority spin.", "The magnetic order is undecided, since the lowest states are too close to rank with confidence. One of them has no moments, and the values are for another.", "No state is clearly lower than this one, of those found from eight collinear starts. The list's distances and energies, per O, are from rougher runs with fewer k-points, on the structure relaxed from parallel spins. With the full k-points, and relaxed only where that promised a gain, the best other state lies 2.7 meV per O higher. One rougher run, whose opposed spins are slight within the atomic spheres, ended 2.8 meV per O above parallel spins, and isn't counted among the other states.", "The ground state's Fermi level lies about 0.2 eV below a gap of about 3.4 eV, with 1 hole between them for every 15 atoms. It is a half-metal, with its gap in the majority spin. The polarisation's average reaches an edge of that gap, so the polarisation isn't a half-metal's 100% in the other spin, and the crystal may only be near one. The crystal's carriers and moments are those of holes in its anions' p bands. A functional without exact exchange spreads such holes too far, and so can a hybrid on the same symmetric structure. A real crystal would probably trap them, on single anions or in bonds between two, and not be a magnetic metal."]}}